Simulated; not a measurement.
{"formula": "SrHfF6", "space_group": "P2_1/c", "property": "lattice thermal conductivity", "of": {"temperature_K": 300}, "method": {"name": "the phonons' Boltzmann equation with three-phonon, four-phonon and isotope scattering, and wave-like tunnelling between branches, on forces from r²SCAN", "program": "The DFT code, phono3py 4.13 and FourPhonon 1.3, with our own scripts for the force constants", "known_error": "In our tests near 300 K, some in PBEsol, crystals that were too anharmonic for this method or had imaginary modes came out at 0.3 to 4 times the measured value."}, "notes": ["An element's sites are numbered in the order in which the structure lists them.", "Wavevectors q are in the reciprocal axes of the conventional cell.", "The values leave out spin–orbit coupling.", "The remaining notes are on the crystal's structure and ground state.", "A real form can lie above another if it is made at high pressure or temperature. DFT can also misrank two forms, as r²SCAN puts rutile above anatase, and hcp Co above bcc.", "The gap of a halide in r²SCAN is typically 25 to 35% too narrow, by our tests."], "caution": "Some of these results are doubtful; see the notes after them.", "structure": {"cell": {"a": 5.983, "b": 6.031, "c": 14.378, "beta": 99.05}, "sites": [["Sr", "4e", 0.1498, 0.0975, 0.1384], ["Hf", "4e", 0.3248, 0.1363, 0.4021], ["F", "4e", 0.1031, 0.6041, 0.911], ["F", "4e", 0.1079, 0.2115, 0.7935], ["F", "4e", 0.1347, 0.1383, 0.9619], ["F", "4e", 0.405, 0.4988, 0.7836], ["F", "4e", 0.4127, 0.1067, 0.5534], ["F", "4e", 0.4281, 0.644, 0.5916]], "relaxed_in": "r²SCAN", "starting_structure": "a measured one from the Crystallography Open Database"}, "values": {"conductivity_W_per_m_K": null}, "ground_state": {"method": "r²SCAN", "program": "dft", "energy_above_hull_meV_per_atom": 15, "magnetic_order": "none"}, "notes_on_the_results": {"notes": ["The conductivity isn't settled, since at 300 K the calculated widths of its phonons are on average 10.2% of their frequencies, and we trust this perturbation theory only up to 8%. Without four-phonon scattering, whose calculated rates are unsure once they are so high, the mean width would be 5.6%. The fitted force constants give no imaginary phonon.", "The solution itself came to 0.84 W/(m K), as a mean over directions. That and the figures below may be far off, and count as no values. In our tests, crystals that were too anharmonic mostly came out at 0.4 to 0.9 times their measured conductivities, but CuI at 4 times. The force constants were fitted to the forces in 70 randomly displaced supercells, with Born charges found by perturbation theory with r²SCAN.", "By direction, the solution came to 0.84 W/(m K) along a, 0.83 along b and 0.82 along c, and its principal values are 0.73, 0.83 and 0.96. The lowest lies 38° from c.", "The heat capacity is 2.22 MJ/(m³ K). In displacements as large as classical thermal motion's, the cubic forces are 19% of the harmonic ones. The strongest bonds set that figure, which says little of a loosely held atom. Over all the modes, most of which carry little heat, the phonons' widths are on average 10.2% of their frequencies, and would be 5.6% without four-phonon scattering. Four-phonon collisions make 27% of the scattering of those that carry the heat.", "Half of the heat is carried by phonons below 35 cm⁻¹, and nine tenths below 329, in a spectrum that reaches 615. Half is carried by free paths of over 4.0 nm, in modes that hold 1.1% of the heat capacity. Half is carried by phonons that are faster than 1.7 km/s, and half by those that live longer than 2.3 ps. These medians follow whichever modes still carry the heat, so more scattering can raise them.", "By frequency, in steps of 100 cm⁻¹ from zero, the shares of the heat are 73, 10, 5, 3, 2 and 6%. By branch, counted from the lowest at each wavevector, the first 6 carry 27, 20, 10, 5, 4 and 1%, and the other 90 together 34%.", "These are the 8 modes with the largest shares of the heat on this mesh of 147 wavevectors, each with its number of equivalent wavevectors, its frequency, speed and lifetime, and their joint share: branch 1 at q = (1/7, 0, 0), ×2, 17 cm⁻¹, 2.4 km/s, 14 ps, 4.3%; branch 2 at q = (1/7, 1/7, 0), ×4, 22 cm⁻¹, 2.5 km/s, 7.5 ps, 4.2%; branch 2 at q = (0, 0, 1/3), ×2, 14 cm⁻¹, 1.8 km/s, 17 ps, 3.1%; branch 1 at q = (0, 0, 1/3), ×2, 13 cm⁻¹, 1.7 km/s, 17 ps, 2.6%; branch 1 at q = (0, 1/7, 0), ×2, 13 cm⁻¹, 1.7 km/s, 16 ps, 2.4%; branch 5 at q = (0, 0, 1/3), ×2, 37 cm⁻¹, 3.6 km/s, 3.1 ps, 2.2%; branch 3 at q = (1/7, 0, 0), ×2, 26 cm⁻¹, 2.7 km/s, 5.5 ps, 2.1%; branch 1 at q = (0, 1/7, 1/3), ×4, 22 cm⁻¹, 2.0 km/s, 5.4 ps, 2.1%. The modes nearest Γ also stand for the longer waves that the mesh misses, so their shares, and those of the lowest frequencies, depend on the mesh. The four-phonon rates are sampled at random, so the lifetime and share of a mode that is scattered mostly that way can be far off.", "It would be 23% higher without four-phonon scattering, the same with one isotope of each element, and the same by relaxation times, which treat every collision as resisting the flow. Tunnelling between modes gives 55% of it, or 0.46 W/(m K), which is left out of the shares of the heat above. Our own correction for the longest sound waves, which phono3py's mesh samples poorly, gives 7% of the conductivity. In grains of 100 nm, whose walls scatter every phonon, it is 0.81 W/(m K), or 96% as much. That includes 0.46 W/(m K) of tunnelling, which was calculated again with the walls' scattering added to the modes' widths. Of the heat in those grains, tunnelling aside, half is carried below 37 cm⁻¹ and nine tenths below 351, and the lowest three branches carry 53%. With tunnelling, the conductivity within such a grain is 0.81 W/(m K) along a, 0.81 along b and 0.78 along c. Tunnelling isn't calculated again for the mean values without four-phonon scattering and with one isotope of each element, but is held at 0.46 W/(m K).", "By the fitted force constants, the lowest optical mode at Γ is 30 cm⁻¹, moving the atoms mostly along a, with 47% of its kinetic energy on Hf, 35% on F (11% on F6) and 18% on Sr; and the lowest mode of the waves that double the cell, at q = (0, 0, 1/2), is 19 cm⁻¹, moving the atoms mostly along a, with 46% of its kinetic energy on Hf, 30% on F and 23% on Sr. Under 40 cm⁻¹ the fit can be off by tens of cm⁻¹, and can hide a weak instability. A mode can be low because its atoms are heavy, so these shares needn't show which atom is held most loosely.", "At 300 K its phonons are strongly damped. Heat then also shifts their frequencies, which is left out, and can change the value by a third or more.", "A separate calculation of its harmonic spectrum, by frozen waves, found no imaginary mode at its own wavevectors.", "The remaining notes are on the crystal's structure and ground state.", "The crystal lies 15 meV per atom above another structure of this formula, one from OQMD in space group Cmme."]}, "run_times": {"this_property": ["Drawing of randomly displaced supercells: 3 s on 4 vCPUs (AMD EPYC).", "r²SCAN single point, 74 runs: from 9 s (96 atoms, 2 k-points) to 67 s (160 atoms, 6 k-points) on 16 vCPUs (AMD EPYC), summing to 27 min.", "r²SCAN DFPT permittivity and Born charges with their ground state (32 atoms, 24 k-points, further k-points of its own for the field's response): 32 s on 16 vCPUs (AMD EPYC).", "phono3py and FourPhonon, phonon Boltzmann transport with three-phonon scattering and randomly sampled four-phonon processes, after a fit of force constants to given forces (32 atoms, 147 three-phonon q-points): 11 min on 16 vCPUs (AMD EPYC).", "Together these used 10 vCPU-hours."]}}